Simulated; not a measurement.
{"formula": "TiBe12", "space_group": "I4/mmm", "property": "electric field gradients and quadrupole couplings", "method": {"name": "r²SCAN", "program": "dft", "known_error": "In our tests on 74 crystals, 83 quadrupole couplings of various elements lay typically 10% from the measured ones, and within 25% four times in five, though small ones can be far off."}, "notes": ["The gradients are for atoms at rest. Vzz is the tensor's principal value of largest size. A coupling is the size of eQVzz/h, for the isotope's tabulated quadrupole moment Q (Stone, IAEA, INDC(NDS)-0833, 2021). A site's number counts its element's sites in the structure's order."], "values": {"sites": {"Ti": {"Vzz_1e21_V_per_m2": -0.08, "asymmetry": 0.0, "Vzz_axis": "along c", "isotope": "49Ti", "quadrupole_coupling_size_MHz": 0.482, "highest_NQR_line_MHz": 0.103}, "Be1": {"Vzz_1e21_V_per_m2": 0.14, "asymmetry": 0.4, "isotope": "9Be", "quadrupole_coupling_size_MHz": 0.178, "highest_NQR_line_MHz": 0.092}, "Be2": {"Vzz_1e21_V_per_m2": 0.19, "asymmetry": 0.64, "isotope": "9Be", "quadrupole_coupling_size_MHz": 0.249, "highest_NQR_line_MHz": 0.133}, "Be3": {"Vzz_1e21_V_per_m2": 0.21, "asymmetry": 0.3, "isotope": "9Be", "quadrupole_coupling_size_MHz": 0.272, "highest_NQR_line_MHz": 0.138}}}, "structure": {"cell": {"a": 7.321, "c": 4.151}, "sites": [["Ti", "2a", 0, 0, 0], ["Be", "8f", 0.25, 0.25, 0.25], ["Be", "8i", 0.3512, 0, 0], ["Be", "8j", 0.2829, 0.5, 0]], "relaxed_in": "r²SCAN", "starting_structure": "a calculated one from the Materials Project"}, "ground_state": {"method": "r²SCAN", "program": "dft", "energy_above_hull_meV_per_atom": 0, "magnetic_order": "none"}, "notes_on_the_results": {"notes": ["At Be1, Be2 and Be3, a coarser mesh of k-points may change the gradient by up to a quarter, or by 0.04 × 10²¹ V/m² where it is small."]}, "run_times": {"this_property": ["r²SCAN single point with electric field gradients (13 atoms, 2,048 k-points): 5 s on 16 vCPUs (AMD EPYC).", "r²SCAN single point with electric field gradients (13 atoms, 768 k-points): 8 s on 4 vCPUs (AMD EPYC).", "Together these used 1.9 vCPU-minutes."]}}